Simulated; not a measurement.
{"formula": "Li2PbPuCl8", "space_group": "P-1", "property": "orbital make-up of the electronic states", "method": {"name": "r²SCAN+U (U = 1 eV on Pu), with Löwdin's projections of the states", "program": "dft", "known_error": "We haven't tested it with a U on an f shell, and without a U another choice of orbitals often changes a share by 10 to 60% of itself, and typically moves a centre by 0.1 eV, or by 0.3 for an early metal's d and 0.7 for a metal's p."}, "notes": ["The DFT code projects the states on free atoms' orbitals, made orthogonal by Löwdin's method, and our own script averages over energy, so counts and shares are approximate.", "A shell's centre is the mean energy of the middle 80% of its filled states, over all its element's atoms, and its marks are the means around their 10% and 90% points. Its count includes its share of the bonds, so a formally empty shell has one too.", "Energies are from the valence-band top, and states are counted down to −12 eV, or −17 for Pb 6s, Pb 6p, Pu 6d and Cl 3p. A shell may have gaps between its marks, so its centre is a mean and needn't be a level. Weight in a distant band can pull a mark far out, and the centre too.", "The U lowers the filled states of the shell that it acts on and raises the empty ones, so these figures depend on its size.", "In reality the 5f states of Pu are much changed by spin–orbit coupling and by correlation, which are left out, so their figures are only a rough guide.", "The shares of the highest filled and the lowest empty state are means over any states that are degenerate with them. Those within 0.3 eV can differ, since a flatter band nearby can outweigh that state.", "The rest of the states lies in shells that aren't named, such as most elements' outer s, or in no orbital, as between the atoms. Most metals' empty p shells aren't projected on, so their neighbours' counts and shares take in part of that weight.", "The d shell of Pu is wide enough to take in part of the neighbours' states, so its weight in the filled states can be too high.", "These states are calculated without spin–orbit coupling, which would split Pb 6p.", "The remaining notes are on the crystal's structure and ground state.", "r²SCAN+U can choose the wrong magnetic order, or give one to a crystal that really has none."], "caution": "The crystal's structure or ground state is in some doubt; see the notes after the results.", "values": {"filled_shells": {"Pb 6s": {"electrons_per_atom": 2.0, "centre_eV": -5.85, "lower_mark_eV": -7.1, "upper_mark_eV": -0.4}, "Pb 6p": {"electrons_per_atom": 1.2, "centre_eV": null, "lower_mark_eV": null, "upper_mark_eV": -1.6}, "Pu 6d": {"electrons_per_atom": 2.2, "centre_eV": null, "lower_mark_eV": null, "upper_mark_eV": -1.9}, "Pu 5f": {"electrons_per_atom": 4.8, "centre_eV": -2.07, "lower_mark_eV": -2.8, "upper_mark_eV": -0.9}, "Cl 3p": {"electrons_per_atom": 5.4, "centre_eV": -1.79, "lower_mark_eV": -3.1, "upper_mark_eV": -0.8}}, "shares_within_0.3_eV_of_the_valence_band_top_percent": {"Cl 3p": 80, "Pb 6s": 15, "Pu 5f": 3, "Pu 6d": 1, "the rest": 1}, "shares_within_0.3_eV_of_the_conduction_band_bottom_percent": {"Pu 5f": 85, "Cl 3p": 13, "the rest": 2}, "shares_of_the_highest_filled_state_percent": {"Cl 3p": 77, "Pb 6s": 15, "Pu 5f": 7, "the rest": 1}, "shares_of_the_lowest_empty_state_percent": {"Pu 5f": 93, "Cl 3p": 6, "the rest": 1}, "other_spins_edge_below_the_valence_band_top_eV": 0.13, "other_spins_edge_above_the_conduction_band_bottom_eV": 1.06, "top_and_bottom_have_opposite_spins": false}, "structure": {"cell": {"a": 6.415, "b": 6.656, "c": 8.59, "alpha": 72.09, "beta": 89.29, "gamma": 79.52}, "sites": [["Li", "2i", 0.4586, 0.36, 0.1735], ["Pb", "1a", 0, 0, 0], ["Pu", "1b", 0, 0, 0.5], ["Cl", "2i", 0.1211, 0.2223, 0.672], ["Cl", "2i", 0.1103, 0.2469, 0.2129], ["Cl", "2i", 0.3681, 0.7536, 0.5625], ["Cl", "2i", 0.4074, 0.7329, 0.0545]], "relaxed_in": "r²SCAN+U (U = 1 eV on Pu)", "starting_structure": "a calculated one from the Alexandria database"}, "ground_state": {"method": "r²SCAN+U", "program": "dft", "energy_above_hull_meV_per_atom": 30, "magnetic_order": "ferromagnetic", "kind_of_order_is_decided_in_this_method": false}, "notes_on_the_results": {"notes": ["Part of Pb 6p lies far down, among the s bands, which pull its lower mark down to −13.9 eV, and can pull its centre too, which comes out at −4.05 eV, so neither is given as a value.", "Part of Pu 6d lies far down, among the s bands, which pull its lower mark down to −14.3 eV, and can pull its centre too, which comes out at −5.31 eV, so neither is given as a value.", "The remaining notes are on the crystal's structure and ground state.", "The ground state's moments on plutonium are the spins alone, without the orbital moments that spin–orbit coupling brings. The real moments on plutonium, and their order, may be quite different, or they may vanish.", "The magnetic order is undecided, since the lowest states are too close to rank with confidence.", "The gap depends on the order: in r²SCAN+U and on the same k-points, another state, with opposed spins and no net moment, has a gap that is 0.07 eV wider.", "The electrons with a U may settle in several states, and this is the lowest that a search found in this cell."]}, "run_times": {"this_property": ["r²SCAN+U single point with density of states (12 atoms, 48 k-points, 567-point k-mesh for the density of states, spin-polarised): 1.7 min on 16 vCPUs (Intel Xeon)."]}}